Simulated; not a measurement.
{"formula": "Sr3Cu2Cd2As4", "space_group": "P-3m1", "property": "vacancy", "of": {"defect": "As vacancy", "site": ["As", "2d", "1/3", "2/3", 0.3819], "charge": 0}, "method": {"name": "r²SCAN supercell, relaxed in a fixed cell", "program": "dft", "known_error": "In 25 pure metals the vacancy's energy was 0.3 eV from the measured one on average and up to 1.1 eV off, and five vacancies other than O's in compounds with a gap were 0.2 to 1.1 eV too low; no alloy or metallic compound was checked, and of magnetic compounds only two oxides, whose O vacancies were 0.3 and 0.9 eV too high."}, "notes": ["It is in a supercell of 77 atoms that repeats every 11.5 Å.", "In the compound the chemical potential of As is at most its element's, and wherever it is lower, the vacancy costs less by as much.", "Only the neutral defect was calculated, though in a crystal with a gap a charged one may cost less.", "An element's sites are numbered in the order in which the structure lists them."], "structure": {"cell": {"a": 4.347, "c": 16.021}, "sites": [["Sr", "1a", 0, 0, 0], ["Sr", "2c", 0, 0, 0.2631], ["Cu", "2d", "1/3", "2/3", 0.1326], ["Cd", "2d", "1/3", "2/3", 0.5609], ["As", "2d", "1/3", "2/3", 0.3819], ["As", "2d", "1/3", "2/3", 0.8684]], "relaxed_in": "r²SCAN", "starting_structure": "a calculated one, made by putting other elements into a structure from the Materials Project or the Crystallography Open Database and relaxing it with the learned potential PET-OMat"}, "values": {"formation_energy_with_its_atom_put_in_its_element_eV": 2.68, "the_same_with_no_atom_moved_eV": 3.09, "element_as": "black As (space group Cmce, not its usual form)", "change_of_net_moment_muB": null}, "ground_state": {"method": "r²SCAN", "program": "dft", "energy_above_hull_meV_per_atom": 13, "magnetic_order": "none"}, "notes_on_the_results": {"notes": ["Of the sites that DFT relaxed, the cheapest is As1.", "Relaxing moves the nearest atoms: 4 Cd by 0.04 to 0.38 Å inwards; 3 Sr by 0.07 Å outwards.", "It has a moment of 0.65 μB. This cell's electrons don't divide between the spins in whole numbers, as a lone defect's would, so its moment is unsure. The crystal's gap in r²SCAN is 0.50 eV, and the vacancy leaves 1.0 electrons in it, about 0.3 eV above the valence band.", "A learned potential (PET-OMat) gave DFT its first guess, and found no other low minimum by pushing the atoms around this vacancy. From the undistorted crystal, DFT reached the same energy. A further site was relaxed only with that potential, which puts As2 higher, though it can misrank them.", "The remaining notes are on the crystal's structure and ground state.", "At its size, the gap in r²SCAN is typically 20 to 40% too narrow, by our tests, and can be under half the real one."]}, "run_times": {"this_property": ["The learned potential PET-OMat, relaxations of a supercell with a vacancy (76 atoms, 2 defect positions): 33 s on 16 vCPUs (Intel Xeon).", "r²SCAN relaxation in a fixed cell, 5 runs (9 k-points): from 56 s (76 atoms, 5 steps) to 6.0 min (76 atoms, spin-polarised, 4 steps) on 16 vCPUs (Intel Xeon), summing to 15 min.", "r²SCAN single point, 6 runs (76 atoms, spin-polarised): from 2.0 min (9 k-points) to 6.4 min (24 k-points) on 16 vCPUs (Intel Xeon), summing to 21 min.", "r²SCAN single point, 2 runs (11 atoms): 10 s (63 k-points) and 21 s (168 k-points) on 4 vCPUs (Intel Xeon).", "Together these used 9.7 vCPU-hours.", "Its runs, timed or not, include those on the perfect crystal, but not any shared ones behind its element's energy."]}}